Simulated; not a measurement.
{"subject": "A step of wet etching: the Si–O bond of SiH₂(GeH₃)–OH, attacked in water by HF, with 3 further water molecules", "context": "The cluster is a free molecule that stands for one site of SiGe, with no lattice to hold it. The etchant is met in dilute HF. Clusters and etchants are crossed systematically, so this needn't be a workable etch, and one step's rate isn't a film's etch rate.", "cluster_smiles": "[GeH3][SiH2:1][OH:2]", "etchant_smiles": "[FH:3]", "numbered_atoms": "1 is the centre, 2 leaves it, and 3 or an atom like it attacks. Protons on N, O, S and halogens are free to move, so the names are of the starting forms.", "total_charge": 0, "method": {"search": "A learned potential (OrbMol-v2), with a correction for the solvent that we fitted to DFT, searched at random for the complexes, intermediates and saddles, with protons passing directly or by way of the other molecules. It kept only paths on which the named etchant breaks the named bond, though a water may bind the centre too, and which leave the cluster's other bonds whole. So an attack by another of the molecules, on another bond or on a capping group may be faster. Most of that search ran on a quicker network that we taught to copy the potential, which then refined the lowest. All structures are closed shells, so no path by way of radicals, or of the solid's own electrons and holes, was searched.", "structures_and_vibrations": "B3LYP-D4 in PySCF, in a C-PCM continuum of water with SMD's radii (but at least 2 Å for metals), then converged the lowest candidates, followed each saddle downhill to both its ends by relaxations in short steps, and gave the vibrations, by differences of its forces. Its basis is def2-SVP on H to F, and def2-TZVP on heavier atoms without the main groups' f functions, with diffuse functions on N, chalcogens and halogens. Every structure, vibration and energy here is from DFT or beyond. ", "energies": "Final energies are single points by PySCF, in the def2-TZVPD basis with density fitting, in SMD's continuum of water at 25 °C, with SMD18's radii for Br and I and at least 2 Å for each metal. Elements past Kr have def2's scalar-relativistic core potentials, and there is no other relativity, no spin–orbit coupling and no counterpoise correction. The second continuum is C-PCM, with 1.2 times the van der Waals radii (1.32 Å for H, and at least 2.4 Å for metals) and no surface tensions. The values in a vacuum are on the same structures. There most ions with two or more negative charges don't bind their last electrons, which only the basis holds in. CCSD(T) is a composite estimate of its basis limit in a vacuum, with ωB97M-V's solvation energy added: Hartree–Fock in quadruple zeta, MP2's correlation extrapolated from triple and quadruple zeta (both by PySCF), and Psi4's DLPNO-CCSD(T) less its local MP2 in triple zeta, with its normal cut-offs, but for a tight one on pairs and looser ones on triples. The bases are jun-cc-pV(n+d)Z for H, B to F and Al to Cl, cc-pwCVnZ for the d block, and aug-cc-pwCVnZ less its highest diffuse shell for the heavier p block, with core potentials from Cu on. The d block's outer cores and the heavier p block's d shells are correlated, and other cores are frozen. On 14 small reactions of ours, the local approximation was 0.014 eV (0.6% of their mean size) from canonical CCSD(T) on average, and at most 0.04 eV (3%), and bound every complex a little too weakly.", "charges_and_bond_orders": "Charges, Wiberg's bond orders (both in intrinsic atomic orbitals) and frontier levels are ωB97M-V's in SMD. Atoms are numbered by their lines in that point's own structure, and angles are in degrees.", "free_energies": "A free energy adds to each method's energy the zero-point and thermal terms of a rigid rotor and harmonic oscillator, with Grimme's free-rotor entropy for soft modes, at 1 mol/L. Each state is the lowest arrangement that was found for it, with no symmetry number or entropy of conformers, so values are for one bond. Changes of conformer and of hydrogen bonds, the moves of protons away from an intermediate's centre or within the reactants' and products' complexes, and a metal's uptake of water are all taken to be fast.", "barriers_and_rates": "The barrier is the largest rise in free energy along the path, from the separate reactants, their complex, or any intermediate that is reached before that rise's top. B3LYP-D4, with estimated thermal terms, judges which minima off the path are so reached. But where such a minimum seemed deep enough to raise the barrier, and its way in lay within about 30 kJ/mol of that top, ωB97M-V at 25 °C settles it for all methods. Every method's barrier is along the path that is lowest by ωB97M-V, which needn't be its own lowest. Rates are Eyring's, with no tunnelling or recrossing. The continuum is that of pure water at 25 °C at every temperature, which is a rough stand-in for a hot or concentrated bath, and its own entropy is counted in the energy. Bringing molecules together costs a gas's entropy here, so a barrier from the separate reactants probably grows too fast with temperature, by roughly 15 kJ/mol in 100 K, and these rates give no reliable activation energy."}, "known_errors": "These calculations missed their check against measurements, in every method. On 31 measured rates of molecules in water, ωB97M-V's barriers are 13 kJ/mol (17%) off on average, which is over a hundredfold in rate. It orders 49 of 53 clearly different pairs of molecules' rates rightly, but its differences are about as far off as the measured ones are large. Against 19 etch rates of Si, Ge and their compounds, each taken as one site's barrier, it's 27 kJ/mol (30%) off, and orders only 16 of 21 clear pairs rightly, so it doesn't predict selectivities. Its 22 activation energies are 30 kJ/mol (51%) too low on average. No molecule tested an oxidation, fluoride's attack on Si, or any bond of Si or Ge but Si–O, and nothing tested HfO₂, ZrO₂, a low-k film or any III–V compound but AlN. For Si–O bonds, ωB97M-V's barriers are 13 kJ/mol (19%) too high on average for four methylsiloxanes with H₃O⁺ and OH⁻, but 30 (30%) too low against six etch rates of silica. In our own tests, three new searches in place of the one, with an earlier and less thorough way of following them up, moved 102 barriers by 4 kJ/mol (6%) on average, 13 of them by over 10, and by at most 26. Converging and vibrating the structures again in a triple-zeta basis on every atom moved 21 smaller cases' barriers by 1.2 kJ/mol (1.4%) on average, and by at most 4. The forces leave out the grid's response. Adding it, on a finer grid, moved 34 structures' free energies by 0.3 kJ/mol on average (0.4% of a typical barrier), and by at most 3.", "separate_reactants": {"about": "The zero of every level is the cluster alone at 1 mol/L, and the etchant together with its waters at 1 mol/L, each in the continuum.", "cluster": {"centre": "Si2", "centre's_charge": 0.92, "centre's_neighbours": [{"atoms": "Si2–O1", "group": "OH, which leaves", "length_ang": 1.669, "bond_order": 0.75, "charge": -0.91, "hydrogen_bonds_accepted": 0}, {"atoms": "Si2–Ge3", "group": "GeH₃", "length_ang": 2.392, "bond_order": 0.96, "charge": 0.18, "angle_from_the_leaving_atom": 112}, {"atoms": "Si2–H5", "group": "H", "length_ang": 1.482, "bond_order": 0.93, "charge": -0.16, "angle_from_the_leaving_atom": 105}, {"atoms": "Si2–H6", "group": "H", "length_ang": 1.488, "bond_order": 0.9, "charge": -0.18, "angle_from_the_leaving_atom": 110}], "highest_filled_eV": -9.682, "lowest_empty_eV": 0.951}, "etchant_with_its_waters": {"molecules": "HF + 3 H₂O", "highest_filled_eV": -11.694}}, "mechanism": "associative: the centre takes a new group, and the bond breaks afterwards", "lowest_path_found": [{"point": "the reactants' complex", "molecules": "GeSiH₆O + HF + 3 H₂O", "free_energy_at_25_C_kJ_per_mol": {"ωB97M-V": 22.7, "PBE0-D3(BJ)": 17.0, "r²SCAN-D4": 18.0, "LC-ωPBE-D3(BJ)": 21.4, "CCSD(T)": 24.9, "ωB97M-V in C-PCM": 24.8}, "energy_without_thermal_terms_by_ωB97M-V_kJ_per_mol": -29.8, "centre": "Si2", "centre's_charge": 0.9, "centre's_neighbours": [{"atoms": "Si2–O3", "group": "OH, which leaves", "length_ang": 1.664, "bond_order": 0.75, "charge": -0.9, "hydrogen_bonds_accepted": 1}, {"atoms": "Si2–Ge1", "group": "GeH₃", "length_ang": 2.394, "bond_order": 0.95, "charge": 0.17, "angle_from_the_leaving_atom": 112}, {"atoms": "Si2–H11", "group": "H", "length_ang": 1.488, "bond_order": 0.91, "charge": -0.17, "angle_from_the_leaving_atom": 110}, {"atoms": "Si2–H12", "group": "H", "length_ang": 1.483, "bond_order": 0.93, "charge": -0.15, "angle_from_the_leaving_atom": 106}]}, {"point": "saddle 1", "what": "Between the two ends of its descents, Si2–F4 forms, H14 moves from F4 to O7 and H20 moves from O7 to O5.", "unstable_mode_per_cm": "554i", "that_mode_mostly_changes": ["O7–H20", "O5–H20"], "free_energy_at_25_C_kJ_per_mol": {"ωB97M-V": 54.0, "PBE0-D3(BJ)": 54.2, "r²SCAN-D4": 47.1, "LC-ωPBE-D3(BJ)": 53.4, "CCSD(T)": 69.9, "ωB97M-V in C-PCM": 61.3}, "energy_without_thermal_terms_by_ωB97M-V_kJ_per_mol": -0.1, "note": "By ωB97M-V, with the thermal terms, it lies under a neighbouring minimum, and so is no barrier from that side.", "centre": "Si2", "centre's_charge": 0.94, "centre's_neighbours": [{"atoms": "Si2–O3", "group": "OH, which leaves", "length_ang": 1.781, "bond_order": 0.55, "charge": -0.92, "hydrogen_bonds_accepted": 1}, {"atoms": "Si2–Ge1", "group": "GeH₃", "length_ang": 2.404, "bond_order": 0.93, "charge": 0.14, "angle_from_the_leaving_atom": 97}, {"atoms": "Si2–F4", "group": "F", "length_ang": 1.943, "bond_order": 0.31, "charge": -0.65, "hydrogen_bonds_accepted": 1, "angle_from_the_leaving_atom": 172}, {"atoms": "Si2–H11", "group": "H", "length_ang": 1.482, "bond_order": 0.9, "charge": -0.19, "angle_from_the_leaving_atom": 90}, {"atoms": "Si2–H12", "group": "H", "length_ang": 1.485, "bond_order": 0.91, "charge": -0.18, "angle_from_the_leaving_atom": 99}], "other_changing_bonds": [{"atoms": "F4–H14", "length_ang": 1.517, "bond_order": 0.16}, {"atoms": "O5–H20", "length_ang": 1.21, "bond_order": 0.42}, {"atoms": "O7–H20", "length_ang": 1.21, "bond_order": 0.42}]}, {"point": "intermediate 1", "what": "an adduct", "molecules": "GeSiH₆OF⁻ + H₃O⁺ + 2 H₂O", "free_energy_at_25_C_kJ_per_mol": {"ωB97M-V": 58.0, "PBE0-D3(BJ)": 55.4, "r²SCAN-D4": 50.0, "LC-ωPBE-D3(BJ)": 57.4, "CCSD(T)": 71.2, "ωB97M-V in C-PCM": 67.3}, "energy_without_thermal_terms_by_ωB97M-V_kJ_per_mol": -1.7, "centre": "Si2", "centre's_charge": 0.97, "centre's_neighbours": [{"atoms": "Si2–O3", "group": "OH, which leaves", "length_ang": 1.878, "bond_order": 0.45, "charge": -0.86, "hydrogen_bonds_accepted": 2}, {"atoms": "Si2–Ge1", "group": "GeH₃", "length_ang": 2.408, "bond_order": 0.93, "charge": 0.14, "angle_from_the_leaving_atom": 89}, {"atoms": "Si2–F4", "group": "F", "length_ang": 1.777, "bond_order": 0.41, "charge": -0.7, "hydrogen_bonds_accepted": 0, "angle_from_the_leaving_atom": 179}, {"atoms": "Si2–H11", "group": "H", "length_ang": 1.49, "bond_order": 0.89, "charge": -0.21, "angle_from_the_leaving_atom": 91}, {"atoms": "Si2–H12", "group": "H", "length_ang": 1.49, "bond_order": 0.89, "charge": -0.2, "angle_from_the_leaving_atom": 90}]}, {"point": "saddle 2", "what": "Between the two ends of its descents, H18 moves from O6 to O3 and H20 moves from O7 to O6.", "unstable_mode_per_cm": "393i", "that_mode_mostly_changes": ["O6–H20", "O7–H20"], "free_energy_at_25_C_kJ_per_mol": {"ωB97M-V": 49.5, "PBE0-D3(BJ)": 49.3, "r²SCAN-D4": 42.1, "LC-ωPBE-D3(BJ)": 48.9, "CCSD(T)": 64.9, "ωB97M-V in C-PCM": 58.4}, "energy_without_thermal_terms_by_ωB97M-V_kJ_per_mol": -3.3, "note": "By ωB97M-V, with the thermal terms, it lies under a neighbouring minimum, and so is no barrier from that side.", "centre": "Si2", "centre's_charge": 0.95, "centre's_neighbours": [{"atoms": "Si2–O3", "group": "OH, which leaves", "length_ang": 1.818, "bond_order": 0.51, "charge": -0.9, "hydrogen_bonds_accepted": 1}, {"atoms": "Si2–Ge1", "group": "GeH₃", "length_ang": 2.411, "bond_order": 0.92, "charge": 0.12, "angle_from_the_leaving_atom": 95}, {"atoms": "Si2–F4", "group": "F", "length_ang": 1.853, "bond_order": 0.36, "charge": -0.67, "hydrogen_bonds_accepted": 1, "angle_from_the_leaving_atom": 172}, {"atoms": "Si2–H11", "group": "H", "length_ang": 1.486, "bond_order": 0.9, "charge": -0.19, "angle_from_the_leaving_atom": 96}, {"atoms": "Si2–H12", "group": "H", "length_ang": 1.484, "bond_order": 0.89, "charge": -0.2, "angle_from_the_leaving_atom": 87}], "other_changing_bonds": [{"atoms": "O3–H18", "length_ang": 1.556, "bond_order": 0.18}, {"atoms": "O6–H18", "length_ang": 1.027, "bond_order": 0.66}, {"atoms": "O6–H20", "length_ang": 1.276, "bond_order": 0.36}, {"atoms": "O7–H20", "length_ang": 1.154, "bond_order": 0.47}]}, {"point": "intermediate 2", "what": "an adduct", "molecules": "GeSiH₇OF + 3 H₂O", "free_energy_at_25_C_kJ_per_mol": {"ωB97M-V": 6.8, "PBE0-D3(BJ)": 13.1, "r²SCAN-D4": 13.3, "LC-ωPBE-D3(BJ)": 11.5, "CCSD(T)": 11.6, "ωB97M-V in C-PCM": 9.3}, "energy_without_thermal_terms_by_ωB97M-V_kJ_per_mol": -48.5, "centre": "Si2", "centre's_charge": 0.94, "centre's_neighbours": [{"atoms": "Si2–O3", "group": "OH₂, which leaves", "length_ang": 2.202, "bond_order": 0.26, "charge": -0.75, "hydrogen_bonds_accepted": 0}, {"atoms": "Si2–Ge1", "group": "GeH₃", "length_ang": 2.393, "bond_order": 0.96, "charge": 0.17, "angle_from_the_leaving_atom": 87}, {"atoms": "Si2–F4", "group": "F", "length_ang": 1.7, "bond_order": 0.49, "charge": -0.65, "hydrogen_bonds_accepted": 0, "angle_from_the_leaving_atom": 175}, {"atoms": "Si2–H11", "group": "H", "length_ang": 1.478, "bond_order": 0.91, "charge": -0.18, "angle_from_the_leaving_atom": 80}, {"atoms": "Si2–H12", "group": "H", "length_ang": 1.478, "bond_order": 0.91, "charge": -0.18, "angle_from_the_leaving_atom": 80}], "imaginary_modes_counted_as_real_per_cm": ["8i"]}, {"point": "held point 1", "what": "No lower saddle was found for this part, in which Si2–O3 breaks. In its place this is the structure relaxed with Si2–O3 held apart, from which DFT falls to the bonded side when it's let go.", "force_left_on_that_bond_eV_per_ang": 0.08, "free_energy_at_25_C_kJ_per_mol": {"ωB97M-V": 15.6, "PBE0-D3(BJ)": 21.8, "r²SCAN-D4": 22.0, "LC-ωPBE-D3(BJ)": 19.8, "CCSD(T)": 15.2, "ωB97M-V in C-PCM": 23.7}, "energy_without_thermal_terms_by_ωB97M-V_kJ_per_mol": -34.0, "centre": "Si2", "centre's_charge": 0.95, "centre's_neighbours": [{"atoms": "Si2–O3", "group": "OH₂, which leaves", "length_ang": 3.367, "bond_order": 0.03, "charge": -0.85, "hydrogen_bonds_accepted": 0}, {"atoms": "Si2–Ge1", "group": "GeH₃", "length_ang": 2.392, "bond_order": 0.97, "charge": 0.19, "angle_from_the_leaving_atom": 83}, {"atoms": "Si2–F4", "group": "F", "length_ang": 1.645, "bond_order": 0.59, "charge": -0.6, "hydrogen_bonds_accepted": 0, "angle_from_the_leaving_atom": 169}, {"atoms": "Si2–H11", "group": "H", "length_ang": 1.48, "bond_order": 0.92, "charge": -0.16, "angle_from_the_leaving_atom": 66}, {"atoms": "Si2–H12", "group": "H", "length_ang": 1.481, "bond_order": 0.92, "charge": -0.16, "angle_from_the_leaving_atom": 74}]}, {"point": "the products' complex", "molecules": "GeSiH₅F + 4 H₂O", "free_energy_at_25_C_kJ_per_mol": {"ωB97M-V": 8.6, "PBE0-D3(BJ)": 14.5, "r²SCAN-D4": 14.0, "LC-ωPBE-D3(BJ)": 13.8, "CCSD(T)": 11.8, "ωB97M-V in C-PCM": 10.4}, "energy_without_thermal_terms_by_ωB97M-V_kJ_per_mol": -45.5, "centre": "Si2", "centre's_charge": 0.94, "centre's_neighbours": [{"atoms": "Si2–O3", "group": "OH₂, which leaves", "length_ang": 2.588, "bond_order": 0.13, "charge": -0.73, "hydrogen_bonds_accepted": 1}, {"atoms": "Si2–Ge1", "group": "GeH₃", "length_ang": 2.391, "bond_order": 0.97, "charge": 0.19}, {"atoms": "Si2–F4", "group": "F", "length_ang": 1.665, "bond_order": 0.55, "charge": -0.62, "hydrogen_bonds_accepted": 0}, {"atoms": "Si2–H11", "group": "H", "length_ang": 1.477, "bond_order": 0.92, "charge": -0.16}, {"atoms": "Si2–H12", "group": "H", "length_ang": 1.477, "bond_order": 0.92, "charge": -0.16}], "imaginary_modes_counted_as_real_per_cm": ["11i"]}], "barrier": {"at_25_C_kJ_per_mol": {"ωB97M-V": 58.0, "PBE0-D3(BJ)": 55.4, "r²SCAN-D4": 50.0, "LC-ωPBE-D3(BJ)": 57.4, "CCSD(T)": 71.2, "ωB97M-V in C-PCM": 67.3}, "range_over_the_methods_kJ_per_mol": 21.2, "that_range_as_percent_of_ωB97M-V's_barrier": 37, "by_ωB97M-V_it_runs": "from the separate reactants to intermediate 1", "its_parts_by_ωB97M-V_kJ_per_mol": {"energy_in_a_vacuum": 47.7, "the_continuum": -49.4, "zero_point_energy": 9.6, "thermal_enthalpy": -1.6, "minus_T_times_entropy": 51.7}, "the_same_rise_by_the_structures'_B3LYP-D4_kJ_per_mol": 63.8}, "rates": [{"celsius": 25, "barrier_by_ωB97M-V_kJ_per_mol": 58.0, "log10_of_the_rate_per_second_with_1_mol_per_L_of_etchant": {"ωB97M-V": 2.6, "PBE0-D3(BJ)": 3.1, "r²SCAN-D4": 4.0, "LC-ωPBE-D3(BJ)": 2.7, "CCSD(T)": 0.3, "ωB97M-V in C-PCM": 1.0}, "log10_of_the_dilute_rate_constant_from_the_separate_reactants_by_ωB97M-V_L_per_mol_s": 2.6}, {"celsius": 80, "barrier_by_ωB97M-V_kJ_per_mol": 68.0, "log10_of_the_rate_per_second_with_1_mol_per_L_of_etchant": {"ωB97M-V": 2.8, "PBE0-D3(BJ)": 3.2, "r²SCAN-D4": 4.0, "LC-ωPBE-D3(BJ)": 2.9, "CCSD(T)": 0.9, "ωB97M-V in C-PCM": 1.4}}], "net_reaction": {"about": "That bond's reaction with the neutral reagent, between separate molecules in the continuum with no explicit water, each at 1 mol/L but for water, which is pure. Against eight measured equilibria, ωB97M-V's net reactions are 28 kJ/mol (109%) too favourable for the four in which HF replaces a borate's OH, and 6 (47%) off on average for the rest. Against the NBS tables (Wagman et al., J. Phys. Chem. Ref. Data 11, Suppl. 2, 1982), ωB97M-V in SMD hydrates a lone HF 14 kJ/mol (43%) too weakly, and a water 4 kJ/mol (16%) too strongly, which by itself makes the side with HF too high.", "smiles": "F + O[SiH2][GeH3] >> F[SiH2][GeH3] + O", "free_energy_at_25_C_kJ_per_mol": {"ωB97M-V": -31.9, "PBE0-D3(BJ)": -29.4, "r²SCAN-D4": -32.2, "LC-ωPBE-D3(BJ)": -30.7, "CCSD(T)": -31.5, "ωB97M-V in C-PCM": -28.1}, "energy_without_thermal_terms_by_ωB97M-V_kJ_per_mol": -41.3}, "other_saddles_or_held_points": {"about": "These are the structures' own B3LYP-D4 energies, with no thermal terms, above the reactants' complex. None is on the paths above.", "list": [{"between": ["the products' complex", "intermediate 1"], "is_a_saddle": true, "energy_kJ_per_mol": 40.2, "changing_bonds_ang": ["Si–O 1.88", "O–H 1.56", "O–H 1.02", "O–H 1.28", "O–H 1.15"]}, {"between": ["the reactants' complex", "intermediate 2"], "is_a_saddle": true, "energy_kJ_per_mol": 57.6, "changing_bonds_ang": ["Si–F 1.90", "O–H 1.58", "F–H 1.50", "O–H 1.25", "O–H 1.17"]}]}, "starts_in_the_search": 10203, "series": ["Si–OH, with H or GeH₃ on the centre, in which what changes is the number of GeH₃ groups on the centre", "SiH₂(GeH₃)–OH with each etchant"], "structures_ang": {"the separate cluster": ["O 0.333 -1.542 1.382", "Si -0.451 -0.952 0.032", "Ge 0.114 1.328 -0.421", "H 1.301 -1.498 1.406", "H -1.893 -1.094 0.346", "H -0.136 -1.789 -1.157", "H 1.632 1.480 -0.653", "H -0.284 2.247 0.753", "H -0.616 1.819 -1.689"], "the reactants' complex": ["Ge 0.741 -1.437 1.704", "Si -1.572 -0.988 1.281", "O -1.769 0.160 0.093", "F 1.937 1.957 -0.668", "O -0.825 -0.499 -2.397", "O -0.502 2.472 0.435", "O 1.748 -0.134 -1.829", "H 1.509 -0.134 2.011", "H 1.419 -2.110 0.491", "H 0.901 -2.383 2.915", "H -2.228 -0.547 2.541", "H -2.262 -2.204 0.786", "H -1.317 1.043 0.237", "H 1.860 1.048 -1.159", "H -1.256 -0.241 -1.546", "H 0.786 -0.280 -2.075", "H -0.387 2.687 1.373", "H 0.408 2.330 0.091", "H -1.163 0.125 -3.057", "H 1.972 -0.863 -1.226"], "saddle 1": ["Ge 0.641 -1.266 1.440", "Si 1.383 0.817 0.496", "O 0.431 1.889 1.552", "F 2.233 -0.321 -0.831", "O -1.786 -0.393 -1.521", "O -1.997 1.285 0.488", "O 0.386 -0.888 -2.465", "H -0.239 -1.099 2.707", "H -0.188 -2.118 0.449", "H 1.834 -2.164 1.859", "H 0.759 1.448 -0.692", "H 2.745 1.261 0.889", "H 0.513 1.723 2.504", "H 1.158 -0.673 -1.842", "H -1.809 0.249 -0.735", "H -2.158 -1.231 -1.200", "H -2.568 0.893 1.167", "H -1.165 1.550 0.965", "H 0.509 -0.348 -3.264", "H -0.682 -0.615 -1.966"], "intermediate 1": ["Ge 0.929 -0.853 1.582", "Si -0.612 0.957 1.965", "O -1.036 0.924 0.136", "F -0.210 0.951 3.695", "O -1.374 -1.332 -1.196", "O 0.803 1.466 -1.665", "O 0.522 -0.772 -2.717", "H 1.775 -0.703 0.293", "H 0.191 -2.210 1.423", "H 1.938 -1.060 2.739", "H -0.156 2.371 1.854", "H -2.039 0.689 2.301", "H -1.793 1.497 -0.065", "H 1.293 -1.347 -2.564", "H -1.173 -2.066 -0.593", "H 1.659 1.581 -1.223", "H -0.272 -1.117 -2.098", "H 0.127 1.332 -0.925", "H -1.317 -0.499 -0.630", "H 0.744 0.190 -2.314"], "saddle 2": ["Ge 1.001 -0.780 -1.636", "Si -1.264 -0.180 -1.065", "O -1.020 1.604 -1.314", "F -1.477 -1.954 -0.574", "O -0.257 -1.869 1.835", "O 0.410 2.276 0.724", "O 1.164 0.308 1.931", "H 1.741 -1.551 -0.515", "H 1.039 -1.725 -2.868", "H 1.908 0.426 -1.999", "H -2.271 -0.355 -2.144", "H -1.735 0.148 0.304", "H -0.622 1.863 -2.160", "H -0.746 -1.992 0.986", "H 2.023 0.055 1.551", "H -0.938 -1.879 2.526", "H -0.135 2.828 1.308", "H -0.157 2.073 -0.107", "H 0.566 -0.518 1.870", "H 0.769 1.222 1.348"], "intermediate 2": ["Ge 1.243 0.112 -1.622", "Si -0.778 1.362 -1.902", "O -1.412 0.529 0.036", "F -0.425 2.079 -3.402", "O 0.515 -1.724 2.300", "O 0.337 1.064 2.100", "O -1.263 -2.178 0.260", "H 1.920 0.409 -0.267", "H 2.274 0.425 -2.733", "H 0.972 -1.409 -1.666", "H -0.941 2.614 -1.133", "H -1.995 0.638 -2.328", "H -0.830 0.794 0.788", "H -0.764 -2.467 -0.520", "H 1.424 -1.996 2.101", "H 0.534 -0.741 2.280", "H 1.142 1.500 1.776", "H 0.066 1.572 2.881", "H -0.587 -2.118 0.981", "H -1.433 -0.464 0.072"], "held point 1": ["Ge 1.046 -0.064 -1.732", "Si -0.622 1.604 -2.130", "O -1.977 0.292 0.659", "F -0.111 2.496 -3.414", "O 1.003 -1.526 2.135", "O 0.500 1.188 1.748", "O -1.287 -2.439 0.904", "H 0.418 -1.359 -1.193", "H 2.095 0.445 -0.725", "H 1.759 -0.377 -3.064", "H -0.787 2.576 -1.026", "H -1.931 1.044 -2.537", "H -1.164 0.679 1.041", "H -1.046 -2.749 0.017", "H 1.817 -1.753 1.660", "H 0.901 -0.554 2.013", "H 1.101 1.598 1.104", "H 0.523 1.771 2.523", "H -0.425 -2.194 1.324", "H -1.812 -0.676 0.693"], "the products' complex": ["Ge 0.836 -0.891 1.744", "Si -0.437 1.026 2.396", "O -1.074 0.954 -0.111", "F -0.074 1.196 4.012", "O -1.449 -1.487 -1.223", "O 1.107 1.446 -1.711", "O 0.799 -1.092 -2.745", "H -0.086 -2.098 1.477", "H 1.809 -1.280 2.878", "H 1.660 -0.625 0.471", "H 0.000 2.324 1.843", "H -1.903 0.853 2.428", "H -1.849 1.518 -0.255", "H -0.650 -1.438 -1.807", "H -1.217 -2.132 -0.537", "H 1.889 1.488 -1.141", "H 0.632 -1.024 -3.698", "H 0.343 1.363 -1.089", "H -1.316 0.064 -0.486", "H 0.982 -0.166 -2.448"]}, "run_times": ["search by a learned potential (OrbMol-v2) plus a model of solvation, 2 runs (11 to 20 atoms): 238 to 805 s each on 16 vCPUs (AMD EPYC).", "convergence of saddles, with the descents to their ends, by B3LYP-D4 in C-PCM water, in PySCF, 5 runs (20 atoms): 267 to 916 s each on 8 vCPUs (AMD EPYC).", "relaxation of the lowest candidates by B3LYP-D4 in C-PCM water, in PySCF, 4 runs (20 atoms): 248 to 325 s each on 8 vCPUs (AMD EPYC).", "vibrations by B3LYP-D4 in C-PCM water, in PySCF, 7 runs (20 atoms): 301 to 570 s each on 16 vCPUs (AMD EPYC, Intel Xeon).", "def2-TZVPD single points in PySCF, in four functionals in SMD water, and in ωB97M-V also in C-PCM and a vacuum, 14 runs (2 to 20 atoms): 11 to 405 s each on 4 vCPUs (AMD EPYC, Intel Xeon).", "search by a learned potential (OrbMol-v2) plus a model of solvation, 4 runs (2 to 9 atoms): 10 to 30 s each on 4 vCPUs (AMD EPYC).", "relaxation of the lowest candidates by B3LYP-D4 in C-PCM water, in PySCF, 5 runs (2 to 11 atoms): 12 to 117 s each on 4 vCPUs (AMD EPYC).", "vibrations by B3LYP-D4 in C-PCM water, in PySCF, 5 runs (2 to 11 atoms): 7 to 129 s each on 4 vCPUs (AMD EPYC)."]}